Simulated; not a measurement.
{"formula": "PdRhTe4", "space_group": "P2/m", "property": "optical response and colour of a metal", "method": {"name": "r²SCAN+rVV10", "program": "dft", "known_error": "In our tests on 21 metals, its reflectance near 633 nm missed the measured one by 4 percentage points in the median, but by 19 to 28 in copper, TiN and AuAl₂, and in an earlier test by 38 in VN."}, "notes": ["The spectrum is that of independent particles, without local fields or spin–orbit coupling. The free electrons' damping isn't calculated, but taken as 0.1 eV. The transitions between bands are smeared by 0.1 eV, and their lifetimes, which would smooth peaks and dips, are left out.", "A reflectance is a flat surface's at normal incidence, and the colour is that of its mirror reflection in daylight. They and ε are means over polarisations. The film is free-standing and has that mean ε, and the sunlight is AM1.5G. The sphere is far smaller than the wavelength, and a value for a range is a mean over photon energy.", "Local fields would change ε most for light polarised perpendicular to its layers.", "The lowest plasmon is taken as the first energy at which ε₁ rises through zero with an ε₂ under 2, or under 5 if that zero is sharp. The strongest peak of energy loss can lie far higher. Over 8 eV ε₁ often grazes zero, so the plasmon can be many eV wide, and another zero could have counted. Its energy hasn't been tested against measurement."], "structure": {"cell": {"a": 5.249, "b": 4.007, "c": 6.938, "beta": 90.92}, "sites": [["Pd", "1a", 0, 0, 0], ["Rh", "1f", 0, 0.5, 0.5], ["Te", "2m", 0.2606, 0, 0.3476], ["Te", "2n", 0.2528, 0.5, 0.8319]], "relaxed_in": "r²SCAN+rVV10", "starting_structure": "a calculated one from the Alexandria database"}, "values": {"unscreened_plasma_energy_of_free_electrons_eV": 4.48, "least_unscreened_plasma_energy_over_polarisations_eV": 3.58, "polarisation_of_plasmon_and_onset": "in the direction in which the crystal conducts best", "lowest_plasmon_eV": 18.94, "interband_onset_eV": null, "reflectance_percent": {"450 nm": 62, "550 nm": 64, "633 nm": 64, "650 nm": 63}, "permittivity_at_633_nm": {"ε1": -6.5, "ε2": 27}, "interband_ε2": {"0.5 eV": 36, "0.75 eV": 48, "1 eV": 41, "1.25 eV": 30, "1.5 eV": 29, "2 eV": 26, "3 eV": 10, "5 eV": 3.6}, "plasmonic_quality_−ε1/ε2_at_633_nm": 0.24, "colour_CIELAB": {"L*": 84, "a*": -1, "b*": 1, "C*": 2}, "sunlight_absorbed_by_an_opaque_piece_percent": 37, "daylight_through_a_10_nm_film_percent": 19, "width_of_hyperbolic_range_eV": 0.0, "absorption_of_a_small_sphere_in_water_um2_per_um3": {"400 to 700 nm": 15, "700 to 1350 nm": 4.2}, "mean_interband_ε2_from_800_to_2500_nm": 38}, "ground_state": {"method": "r²SCAN+rVV10", "program": "dft", "energy_above_hull_meV_per_atom": 3, "magnetic_order": "none"}, "notes_on_the_results": {"notes": ["The free electrons' plasma energy is 4.48 eV (5.1 at 17° from c, 4.6 along b and 3.6 at 16° from a). The plasmon is given for light polarised in the direction in which the crystal conducts best. That polarisation's ε₁ first rises through zero at 5.12 eV, but with an ε₂ of 3.6 that is too damped to count as a plasmon. With such a loss a zero counts only if its width is under a fifth of its energy, and this one's width is 2.93 eV. The lowest zero that is sharp, or has little loss, is the plasmon at 18.94 eV.", "Up to 8 eV, the mean ε₂ of the transitions between bands has local peaks of 48 at 0.8 eV and 5.7 at 7.0 eV. For light polarised in the direction in which the crystal conducts best, the ε₂ of the transitions between bands is already over 1 at 0.3 eV, the lowest energy that is looked at, so no onset is given. A clear window, in which it stays under 1 just above the plasmon, is looked for only where the plasmon lies under 5 eV.", "At 633 nm, by axis, ε is −11 + 27i along c, −9.0 + 25i along b and 0.77 + 29i along a. Depending on the polarisation, the reflectance runs from 59 to 67%, a contrast of 7 points by the unrounded values.", "Between 0.5 and 5 eV, a small sphere of it in water absorbs with its most prominent peak at 4.72 eV, where its cross-section for each volume is 109 μm² per μm³ and ε is −1.9 + 3.2i for the polarisation that absorbs most. The sphere's plasmon needs ε₁ near −3.5 and a small ε₂.", "From 4.98 eV to 6.65 eV, ε₁ is negative for one polarisation and positive for another, and that is the widest of several such stretches. But to count as hyperbolic it has to be larger in size than ε₂ in both, and no such range is 0.05 eV wide. Within that stretch it comes nearest at 5.19 eV, where ε is −1.4 + 4.4i nearly perpendicular to the bc plane and 1.1 + 3.3i along b."]}, "run_times": {"this_property": ["r²SCAN+rVV10 single point with independent-particle optics (6 atoms, 420 k-points, 52 empty bands, k·p interpolation between the k-points): 65 min on 4 vCPUs (AMD EPYC)."]}}